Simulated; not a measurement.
{"formula": "Ga5P3Se2S", "space_group": "Pmm2", "property": "effective masses", "method": {"name": "r²SCAN without spin–orbit coupling or phonons, as the bare bands' conductivity masses, averaged over each edge's carriers at 300 K", "program": "The DFT code and BoltzTraP2 26.3.1", "known_error": "In our tests against HSE06 with spin–orbit coupling, r²SCAN's mean masses were 8% off for the electrons of 12 semiconductors and 13% off for the holes of nine, which were mostly too light."}, "notes": ["A carrier's mass is the harmonic mean over directions.", "The distance to the next band is the least at one k-point, among the states within 0.1 eV of the edge.", "Values are capped at 50 mₑ. A heavier mass is only rough, and the interpolation's noise can make it far too light.", "Coordinates of k are in the reciprocal axes of the conventional cell.", "The remaining notes are on the crystal's structure and ground state.", "The gap in r²SCAN is typically 20 to 30% too narrow, by our tests."], "caution": "Some of these results are doubtful; see the notes after them.", "structure": {"cell": {"a": 3.85, "b": 11.437, "c": 5.493}, "sites": [["Ga", "1a", 0, 0, 0], ["Ga", "2g", 0, 0.3416, 0.0083], ["Ga", "2h", 0.5, 0.1653, 0.4971], ["P", "1c", 0.5, 0, 0.7511], ["P", "2g", 0, 0.1693, 0.2487], ["Se", "2h", 0.5, 0.3456, 0.7293], ["S", "1b", 0, 0.5, 0.2422]], "relaxed_in": "r²SCAN", "starting_structure": "a calculated one, made by putting other elements into a structure from the Materials Project or the Crystallography Open Database and relaxing it with the learned potential PET-OMat"}, "values": {"electron_mass_mₑ": 0.25, "electron_masses_by_direction_mₑ": {"along a": 0.17, "along c": 0.27, "along b": 0.45}, "electron_density_of_states_mass_mₑ": 0.27, "effective_density_of_conduction_states_at_300_K_per_cm3": 3.5e+18, "conduction_bottom_at": "zone-boundary point k = (0, 0.5, 0.5)", "distance_to_the_next_conduction_band_eV": 0.21, "hole_mass_mₑ": 0.99, "hole_masses_by_direction_mₑ": {"along a": 0.4, "along c": 2.0, "along b": "over 50"}, "hole_density_of_states_mass_mₑ": 2.0, "effective_density_of_valence_states_at_300_K_per_cm3": 7.3e+19, "valence_top_at": "zone-boundary point k = (0, 0.5, 0)", "distance_to_the_next_valence_band_eV": 0.23}, "ground_state": {"method": "r²SCAN", "program": "dft", "energy_above_hull_meV_per_atom": 5, "magnetic_order": "none"}, "notes_on_the_results": {"notes": ["Holes, whose edge lies at the zone-boundary point k = (0, 0.5, 0): 0.40 mₑ along a, 1.97 along c and 420 along b, with a harmonic mean of 0.99. Their density-of-states mass, with all bands and valleys, is 2.04 mₑ. At the edge's own wavevector, the next band lies 0.40 eV lower. Among the states within 0.1 eV of the edge, that vertical distance falls to about 0.23 eV.", "HSE06 puts the valence top at Γ, so the holes' masses may differ from these."]}, "run_times": {"this_property": ["r²SCAN single point with band energies, 2 runs (11 atoms, 40 k-points): 15 s (bands at 1 k-point) and 32 s (bands at 50 k-points) on 4 vCPUs (AMD EPYC).", "r²SCAN single point with band energies, 5 runs (11 atoms, 40 k-points): from 17 s (bands at 212 k-points) to 20 s (bands at 320 k-points) on 16 vCPUs (AMD EPYC), summing to 92 s.", "BoltzTraP2, band interpolation and Boltzmann transport (11 atoms, 6 bands, 735 irreducible k-points): 28 s on 4 vCPUs (AMD EPYC).", "Together these used 30 vCPU-minutes."]}}